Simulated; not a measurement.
{"formula": "Cr2Te2BrCl", "space_group": "Pmm2", "property": "phonon spectrum", "method": {"name": "harmonic phonons by finite displacements in r²SCAN+rVV10", "program": "The DFT code for the forces and phonopy 4.13 for the interpolation, with our own scripts for the force constants and sums", "known_error": "In our tests on crystals that r²SCAN makes magnetic metals, the highest optical frequency at Γ, without any longitudinal shift, was typically 4% from the measured one and at worst 19% (12 crystals), but it gave a stable ferromagnet (hcp Co) a large imaginary mode in two programs."}, "notes": ["The force constants are from frozen waves at 8 distinct wavevectors, on a superlattice that is at least 7 Å across. The softest waves were calculated again with more k-points.", "The electrons are smeared by 0.15 eV, which weakens any anomaly that comes from the Fermi surface.", "The sums over the modes are given whether or not the crystal survives to each temperature, and leave out anharmonicity, thermal expansion, the electrons' part and the spins' part.", "The k-points can move a metal's low modes far: in our tests a denser mesh raised one by half in one metal, and made a large imaginary one real in another.", "An instability that the Fermi surface causes between the calculated wavevectors could be missed, as could a weak one to a uniform strain.", "The Debye temperature is that of a Debye spectrum with the same mean frequency, and can lie far from the usual one, which rests on the sound waves.", "The dispersion's lines are in the reciprocal axes of the conventional cell, and run from Γ up to the wave that doubles the primitive cell. A point with * is interpolated, which is least sure for the lowest branches, and can make a real mode imaginary. On a superlattice under 10 Å across, a low mode with * can be off by half or more, as one was in our test of HfVGe.", "Wavevectors q are in the reciprocal axes of the conventional cell.", "The values leave out spin–orbit coupling.", "The remaining notes are on the crystal's structure and ground state.", "Without a U, r²SCAN+rVV10 can turn an insulating oxide or halide with moments into a metal.", "r²SCAN+rVV10 can give a metal moments that are too large, or that the real one lacks, and can choose the wrong order.", "r²SCAN's large moments on Cr made several metals' volumes over 5% too large in our tests."], "caution": "Some of these results are doubtful; see the notes after them.", "values": {"has_imaginary_modes": false, "highest_frequency_cm-1": 301, "optical_frequencies_at_gamma_cm-1": [68, 73, 79, 96, 119, 134, 146, 146, 175, 186, 196, 227, 244, 267, 301], "frequencies_at_zone_boundary_cm-1": {"q = (0, 0, 1/2)": [20, 25, 38, 56, 69, 82, 101, 119, 133, 141, 147, 175, 186, 196, 227, 244, 269, 301], "q = (0, 1/2, 1/2)": [41, 54, 54, 60, 81, 109, 119, 130, 132, 146, 147, 176, 198, 204, 234, 250, 270, 299], "q = (0, 1/2, 0)": [48, 48, 55, 60, 73, 102, 118, 131, 132, 146, 152, 177, 198, 205, 234, 250, 270, 298], "q = (1/2, 1/2, 1/2)": [61, 88, 102, 107, 107, 119, 131, 136, 136, 150, 178, 181, 200, 200, 240, 254, 268, 283], "q = (1/2, 1/2, 0)": [64, 94, 105, 107, 108, 111, 133, 133, 135, 151, 178, 181, 199, 199, 240, 254, 271, 287], "q = (1/2, 0, 0)": [67, 91, 91, 92, 92, 109, 118, 119, 133, 144, 175, 181, 183, 186, 238, 252, 263, 280], "q = (1/2, 0, 1/2)": [67, 91, 91, 91, 92, 109, 117, 118, 135, 143, 176, 181, 184, 187, 238, 253, 260, 277]}, "dispersion_cm-1": {"(ζ, 0, 0)": {"ζ = 0": [0, 0, 0, 68, 73, 79, 96, 119, 134, 146, 146, 175, 186, 196, 227, 244, 267, 301], "ζ = 1/8*": [24, 27, 48, 68, 82, 86, 97, 122, 131, 140, 154, 173, 185, 194, 233, 249, 264, 296], "ζ = 1/4*": [47, 54, 71, 80, 95, 99, 107, 124, 128, 137, 167, 170, 183, 191, 245, 254, 259, 284], "ζ = 3/8*": [63, 77, 78, 92, 100, 110, 114, 119, 133, 139, 172, 179, 182, 188, 242, 256, 260, 278], "ζ = 1/2": [67, 91, 91, 92, 92, 109, 118, 119, 133, 144, 175, 181, 183, 186, 238, 252, 263, 280]}, "(0, ζ, 0)": {"ζ = 0": [0, 0, 0, 68, 73, 79, 96, 119, 134, 146, 146, 175, 186, 196, 227, 244, 267, 301], "ζ = 1/8*": [11, 17, 37, 71, 72, 78, 98, 119, 136, 146, 147, 175, 187, 197, 228, 245, 268, 301], "ζ = 1/4*": [25, 33, 56, 70, 75, 86, 103, 119, 140, 146, 149, 176, 190, 201, 231, 247, 269, 300], "ζ = 3/8*": [37, 47, 56, 66, 73, 100, 115, 118, 140, 146, 151, 177, 195, 204, 233, 249, 270, 299], "ζ = 1/2": [48, 48, 55, 60, 73, 102, 118, 131, 132, 146, 152, 177, 198, 205, 234, 250, 270, 298]}, "(0, 0, ζ)": {"ζ = 0": [0, 0, 0, 68, 73, 79, 96, 119, 134, 146, 146, 175, 186, 196, 227, 244, 267, 301], "ζ = 1/8*": [7, 8, 14, 66, 72, 80, 97, 119, 134, 145, 146, 175, 186, 196, 227, 244, 268, 301], "ζ = 1/4*": [13, 16, 26, 62, 71, 81, 99, 119, 134, 143, 146, 175, 186, 196, 227, 244, 268, 301], "ζ = 3/8*": [18, 22, 35, 58, 69, 82, 101, 119, 133, 141, 147, 175, 186, 196, 227, 244, 268, 301], "ζ = 1/2": [20, 25, 38, 56, 69, 82, 101, 119, 133, 141, 147, 175, 186, 196, 227, 244, 269, 301]}}, "density_of_states": {"bin_width_cm-1": 20, "percent_of_modes": [0, 2, 4, 10, 9, 13, 12, 6, 8, 10, 2, 2, 9, 6, 4, 0]}, "mean_frequency_cm-1": 153, "mean_frequency_by_element_cm-1": {"Cr": 204, "Te": 115, "Br": 112, "Cl": 170}, "debye_temperature_of_the_mean_frequency_K": 294, "widest_gap_cm-1": 22, "branch_groups": [{"branches": 14, "range_cm-1": [0, 205], "kinetic_energy_percent": {"Te": 42, "Cr": 23, "Br": 20, "Cl": 16}}, {"branches": 4, "range_cm-1": [227, 301], "kinetic_energy_percent": {"Cr": 70, "Cl": 20}}], "zero_point_energy_meV_per_atom": 28.5, "vibrational_free_energy_meV_per_atom": {"50 K": 28, "100 K": 23, "200 K": 2, "298 K": -31, "600 K": -173, "1000 K": -422}, "vibrational_entropy_J_per_K_mol_atoms": {"50 K": 4.5, "100 K": 13.3, "200 K": 27.1, "298 K": 36.2, "600 K": 53.2, "1000 K": 65.8}, "isochoric_heat_capacity_J_per_K_mol_atoms": {"50 K": 8.5, "100 K": 16.8, "200 K": 22.2, "298 K": 23.6, "600 K": 24.6, "1000 K": 24.8}, "isochoric_specific_heat_at_298_K_J_per_g_K": 0.299, "mean_on_site_force_constant_N_per_m": {"Cr": 140, "Te": 115, "Br": 74, "Cl": 71}, "rms_displacement_along_one_axis_at_298_K_Å": {"Cr": 0.094, "Te": 0.093, "Br": 0.123, "Cl": 0.121}, "rms_displacement_along_one_axis_at_0_K_Å": {"Cr": 0.045, "Te": 0.037, "Br": 0.049, "Cl": 0.059}, "rms_displacement_by_axis_at_298_K_Å": {"Cr": {"a": 0.089, "b": 0.089, "c": 0.103}, "Te": {"a": 0.094, "b": 0.08, "c": 0.103}, "Br": {"a": 0.101, "b": 0.157, "c": 0.102}, "Cl": {"a": 0.104, "b": 0.147, "c": 0.107}}}, "structure": {"cell": {"a": 3.685, "b": 5.474, "c": 7.568}, "sites": [["Cr", "1a", 0, 0, 0], ["Cr", "1d", 0.5, 0.5, 0.317], ["Te", "1b", 0, 0.5, 0.0554], ["Te", "1c", 0.5, 0, 0.2635], ["Br", "1b", 0, 0.5, 0.5447], ["Cl", "1c", 0.5, 0, 0.7955]], "relaxed_in": "r²SCAN+rVV10", "starting_structure": "a calculated one, made by putting other elements into a structure from the Materials Project or the Crystallography Open Database and relaxing it with the learned potential PET-OMat"}, "ground_state": {"method": "r²SCAN+rVV10", "program": "dft", "energy_above_hull_meV_per_atom": 36, "magnetic_order": "ferromagnetic", "kind_of_order_is_decided_in_this_method": false}, "notes_on_the_results": {"notes": ["The zone's boundary is listed only where a wave doubles the cell. The softest mode there has 57% of its kinetic energy on Te, 22% on Cr and 16% on Br, and moves the atoms mostly along a.", "The displacements are rough, since they rest on long waves that slide layers, chains or molecules past one another.", "The forces are those of its calculated ferromagnetic order at 0 K.", "The remaining notes are on the crystal's structure and ground state.", "The crystal's relaxation moved far from the starting structure.", "The magnetic order is undecided, since the lowest states are too close to rank with confidence."]}, "run_times": {"this_property": ["r²SCAN+rVV10 single point, 64 runs (spin-polarised): from 43 s (6 atoms, 720 k-points) to 11 min (12 atoms, 720 k-points) on 16 vCPUs, summing to 3.2 h.", "phonopy, phonon spectrum and thermal properties from given force constants (6 atoms): 2 s on 4 vCPUs (AMD EPYC).", "phonopy, phonon density of states from given force constants (6 atoms): 2 s on 4 vCPUs (AMD EPYC).", "phonopy, phonon dispersion from given force constants (6 atoms): 2 s on 4 vCPUs (AMD EPYC).", "Together these used 51 vCPU-hours."]}}